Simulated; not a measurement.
{"formula": "TiRu4Sn3", "space_group": "I4/mmm", "property": "Mössbauer parameters", "of": {"nucleus": "99Ru"}, "method": {"name": "r²SCAN", "program": "dft", "known_error": "In our tests its isomer shifts missed 11 measured ones by 0.06 mm/s on average, of a range of 1.9."}, "notes": ["The parameters are for atoms at rest. Velocities are for the γ ray of 89.4 keV. The coupling is eQVzz, for the excited level's tabulated quadrupole moment Q of +231 mb (Stone, IAEA, INDC(NDS)-0833, 2021).", "The isomer shift is against Ru metal, from the density at the nucleus by a straight line that is fitted to the measured shifts of 11 sites. Four of those are complex ions, which we calculated in salts of our own choice. We haven't compared this nucleus's calculated couplings with measured ones.", "Spin–orbit coupling is left out, which can move the gradients at and beside Sn. In our tests it moved some heavy elements' by next to nothing, and Bi's in Bi₂Se₃ by over half."], "values": {"sites": {"Ru": {"isomer_shift_mm_per_s": -0.64, "quadrupole_coupling_mm_per_s": 0.07, "Vzz_1e21_V_per_m2": 0.95, "asymmetry": 0.23, "Vzz_axis": "at right angles to c"}}}, "structure": {"cell": {"a": 4.476, "c": 12.647}, "sites": [["Ti", "2a", 0, 0, 0], ["Ru", "8g", 0, 0.5, 0.1233], ["Sn", "2b", 0, 0, 0.5], ["Sn", "4e", 0, 0, 0.2464]], "relaxed_in": "r²SCAN", "starting_structure": "a calculated one from the Alexandria database"}, "ground_state": {"method": "r²SCAN", "program": "dft", "energy_above_hull_meV_per_atom": 52, "magnetic_order": "none"}, "notes_on_the_results": {"notes": ["By Löwdin's projections, Ru's d orbitals hold 7.63 electrons, and dxy + dx²−y² − (dxz + dyz)/2 − dz² is +0.05, with z along the axis of Vzz. These counts move charge from anions to cations, so they compare only between sites with like neighbours, and to about 0.03 electron. A positive imbalance makes Vzz more positive, but uneven p orbitals, which aren't counted, often outweigh it."]}, "run_times": {"this_property": ["r²SCAN single point with electric field gradients (8 atoms, 3,200 k-points): 11 s on 16 vCPUs (AMD EPYC).", "r²SCAN single point with electric field gradients (8 atoms, 1,600 k-points): 26 s on 4 vCPUs (Intel Xeon).", "r²SCAN single point (8 atoms, 800 k-points): 22 s on 4 vCPUs (Intel Xeon).", "Together these used 6.1 vCPU-minutes."]}}